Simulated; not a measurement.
{"formula": "CuMnTe3", "space_group": "P-1", "property": "electric field gradients and quadrupole couplings", "method": {"name": "r²SCAN", "program": "dft", "known_error": "In our tests on 74 crystals, none a known magnet or with a U, 83 quadrupole couplings lay typically 10% from the measured ones, but small ones can be far off, and in four salts with nearly degenerate d orbitals Fe's Mössbauer splittings were mostly 1.6 to 3 times too large."}, "notes": ["The gradients are for atoms at rest. Vzz is the tensor's principal value of largest size. A coupling is the size of eQVzz/h, for the isotope's tabulated quadrupole moment Q (Stone, IAEA, INDC(NDS)-0833, 2021). A site's number counts its element's sites in the structure's order.", "Spin–orbit coupling is left out, which can move the gradients at and beside Te. In our tests it moved some heavy elements' by next to nothing, and Bi's in Bi₂Se₃ by over half.", "The gradients are those of the magnetic state, whose order, uneven filling of the orbitals or slight distortion can give a site a gradient or an asymmetry that the structure's symmetry forbids. Where it makes a site's atoms differ, the largest is given. An NQR line leaves out the hyperfine field of that order, which would split it.", "The remaining notes are on the crystal's structure and ground state.", "r²SCAN can give a metal moments that are too large, or that the real one lacks, and can choose the wrong order."], "caution": "Some of these results are doubtful; see the notes after them.", "structure": {"cell": {"a": 6.75, "b": 6.888, "c": 6.89, "alpha": 63, "beta": 89.13, "gamma": 64.06}, "sites": [["Cu", "2i", 0.0951, 0.2694, 0.4145], ["Mn", "2i", 0.3296, 0.8245, 0.0109], ["Te", "2i", 0.0686, 0.9882, 0.267], ["Te", "2i", 0.2698, 0.2909, 0.7599], ["Te", "2i", 0.4147, 0.3509, 0.2451]], "relaxed_in": "r²SCAN", "starting_structure": "a calculated one from the Alexandria database"}, "values": {"sites": {"Cu": {"Vzz_1e21_V_per_m2": -2.22, "asymmetry": 0.37, "Vzz_axis": "towards a neighbouring Te", "isotope": "63Cu", "quadrupole_coupling_size_MHz": 11.8, "highest_NQR_line_MHz": 6.03}, "Mn": {"Vzz_1e21_V_per_m2": -1.17, "asymmetry": 0.61, "isotope": "55Mn", "quadrupole_coupling_size_MHz": 9.36, "highest_NQR_line_MHz": 2.64}, "Te1": {"Vzz_1e21_V_per_m2": -16.2, "asymmetry": 0.38}, "Te2": {"Vzz_1e21_V_per_m2": 17.0, "asymmetry": 0.91}, "Te3": {"Vzz_1e21_V_per_m2": 23.3, "asymmetry": 0.82}}}, "ground_state": {"method": "r²SCAN", "program": "dft", "energy_above_hull_meV_per_atom": 104, "magnetic_order": "ferromagnetic"}, "notes_on_the_results": {"notes": ["By Löwdin's projections, Cu's d orbitals hold 9.73 electrons, and dxy + dx²−y² − (dxz + dyz)/2 − dz² is −0.09, with z along the axis of Vzz. These counts move charge from anions to cations, so they compare only between sites with like neighbours, and to about 0.03 electron. A positive imbalance makes Vzz more positive, but uneven p orbitals, which aren't counted, often outweigh it.", "At Mn, Te1, Te2 and Te3, a coarser mesh of k-points may change the gradient by up to a quarter, or by 0.04 × 10²¹ V/m² where it is small.", "Where the asymmetry is near 1, Vzz's sign and axis say little.", "The remaining notes are on the crystal's structure and ground state.", "The crystal's relaxation began in space group R-3 with 10 atoms in the primitive cell, and didn't keep that symmetry."]}, "run_times": {"this_property": ["r²SCAN single point with electric field gradients, 2 runs (20 atoms, spin-polarised): 6.4 min (196 k-points) and 20 min (432 k-points) on 16 vCPUs.", "r²SCAN single point (20 atoms, 196 k-points, spin-polarised): 5.8 min on 16 vCPUs (Intel Xeon).", "Together these used 8.6 vCPU-hours."]}}